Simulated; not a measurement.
{"formula": "SrCN2", "space_group": "Pnma", "property": "electronic permittivity and Born charges", "method": {"name": "HSE06 perturbation theory, with the ions held, on the structure from r²SCAN", "program": "dft", "known_error": "In our tests of HSE06 on 19 crystals without moments, the electronic permittivity was typically 2% from the measured one, and at worst 35% too low."}, "notes": ["The indices and the reflectance, at normal incidence, hold well below the gap and above the vibrations, and the polarisability is by Clausius and Mossotti's relation. A single permittivity is a mean over directions, and the single index and the reflectance follow from the mean electronic permittivity. The principal indices are listed lowest first, and the birefringence is their spread.", "Tensors have x along a and y in the plane of a and b, and a Born tensor is that of the atom at its site's listed position, with a row for each direction of the field. An element's sites are numbered in the structure's order.", "The structure's stability wasn't tested in HSE06.", "The remaining notes are on the crystal's structure and ground state.", "The gap in r²SCAN is typically 20 to 30% too narrow, by our tests."], "structure": {"cell": {"a": 12.448, "b": 3.966, "c": 5.401}, "sites": [["Sr", "4c", 0.1308, 0.25, 0.1131], ["C", "4c", 0.377, 0.25, 0.1143], ["N", "4c", 0.3274, 0.25, 0.9168], ["N", "4c", 0.4234, 0.25, 0.3151]], "relaxed_in": "r²SCAN", "starting_structure": "a calculated one from the Materials Project"}, "values": {"electronic_permittivity": 2.96, "refractive_index": 1.72, "principal_refractive_indices": [1.583, 1.684, 1.884], "birefringence": 0.301, "reflectance_below_the_gap": 0.07, "electronic_polarisability_Å3_per_formula_unit": 6.3, "electronic_permittivity_tensor": [[2.83, 0, 0], [0, 2.51, 0], [0, 0, 3.55]], "born_charges_e": [{"site": "Sr", "mean": 2.49, "tensor": [[2.49, 0, -0.26], [0, 2.42, 0], [0.4, 0, 2.58]]}, {"site": "C", "mean": 1.38, "tensor": [[0.93, 0, 1.95], [0, -0.16, 0], [1.97, 0, 3.37]]}, {"site": "N1", "mean": -1.91, "tensor": [[-1.67, 0, -0.9], [0, -1.14, 0], [-0.82, 0, -2.92]]}, {"site": "N2", "mean": -1.96, "tensor": [[-1.75, 0, -1.03], [0, -1.11, 0], [-0.68, 0, -3.02]]}]}, "ground_state": {"method": "r²SCAN", "program": "dft", "energy_above_hull_meV_per_atom": 0, "magnetic_order": "none"}, "run_times": {"this_property": ["HSE06 single point (16 atoms, 12 k-points): 10 s on 16 vCPUs (AMD EPYC).", "HSE06 DFPT permittivity and Born charges with their ground state (16 atoms, 12 k-points): 4.4 min on 16 vCPUs (AMD EPYC).", "Together these used 73 vCPU-minutes."]}}